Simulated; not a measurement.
{"formula": "Hf3Ni3PdAs4", "space_group": "Pm", "property": "plasma frequency and Fermi velocity", "method": {"name": "r²SCAN", "program": "The DFT code and BoltzTraP2 26.3.1", "known_error": "In our tests on 28 metals, its plasma frequencies missed the measured ones by 13% in the median and were mostly too high, most of all in the magnets Fe and FeSn, at 1.7 and 2.6 times the measured."}, "notes": ["BoltzTraP2 interpolated the bands from 2275 irreducible k-points. The sums over the Fermi surface are at 300 K, without spin–orbit coupling. The plasma frequency is Drude's, unscreened. All electrons are taken to have one mean free path λ, which isn't calculated. Correlations that make electrons heavier are left out."], "caution": "Some of these results are doubtful; see the notes after them.", "structure": {"cell": {"a": 6.454, "b": 3.825, "c": 7.255, "beta": 90.97}, "sites": [["Hf", "1a", 0, 0, 0], ["Hf", "1a", 0.4913, 0, 0.8586], ["Hf", "1b", 0.5542, 0.5, 0.4787], ["Ni", "1a", 0.412, 0, 0.2266], ["Ni", "1a", 0.8747, 0, 0.6189], ["Ni", "1b", 0.6592, 0.5, 0.1121], ["Pd", "1b", 0.1731, 0.5, 0.7306], ["As", "1a", 0.2603, 0, 0.5239], ["As", "1a", 0.7894, 0, 0.3003], ["As", "1b", 0.281, 0.5, 0.0791], ["As", "1b", 0.7803, 0.5, 0.7993]], "relaxed_in": "r²SCAN", "starting_structure": "a calculated one from the Open Quantum Materials Database"}, "values": {"plasma_frequency_eV": 0.94, "rms_fermi_velocity_1e5_m_per_s": 2.15, "resistivity_times_mean_free_path_1e-16_ohm_m2": 132, "lowest_plasma_frequency_eV": 0.67, "highest_plasma_frequency_eV": 1.13, "resistivity_times_mean_free_path_along_best_axis_1e-16_ohm_m2": 85.3, "resistivity_times_mean_free_path_along_worst_axis_1e-16_ohm_m2": 237}, "ground_state": {"method": "r²SCAN", "program": "dft", "energy_above_hull_meV_per_atom": 20, "magnetic_order": "none"}, "notes_on_the_results": {"notes": ["The plasma frequency is 1.13 eV along b, 0.96 at 3° from [10−1] and 0.67 at 9° from [101], with a root mean square of 0.94. On their own k-mesh, these sums have 0.12 states per eV and atom at the Fermi level.", "The resistivity times λ is 85.3 × 10⁻¹⁶ Ω m² along b, 146 along [10−1] and 237 at 7° from [101], with a harmonic mean of 132.", "In this method it has few carriers, whose number rests on a slight overlap of the bands, so these figures are only rough."]}, "run_times": {"this_property": ["r²SCAN single point with band energies, 8 runs (11 atoms, 240 k-points): from 26 s (bands at 124 k-points) to 1.9 min (bands at 1,137 k-points) on 16 vCPUs, summing to 9.6 min.", "BoltzTraP2, band interpolation and Boltzmann transport, 4 runs (11 atoms): from 2 s (5 bands, 124 irreducible k-points) to 19 s (5 bands, 2,275 irreducible k-points) on 4 vCPUs (Intel Xeon), summing to 27 s.", "Together these used 2.6 vCPU-hours."]}}